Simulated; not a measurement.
{"material": "PtSn₄ on SiGe(001)", "family": "metallic compounds on silicon and germanium", "design": {"semiconductor": "SiGe", "face": "(001)", "contact": "PtSn4"}, "name": "PtSn₄ on SiGe(001)", "semiconductor": "SiGe", "semiconductor_face": "(001)", "contact": "PtSn4", "contact_structure": "relaxed from COD 1522862", "contact_space_group": "Ccce", "spin": "none, so any magnetic order is left out", "terminating_element": null, "segregated_element": null, "method": "Periodic cells of alternating semiconductor and contact, each with two interfaces and its own orientation of the contact, which takes the strain. The learned potential PET-MAD chose each cell's endings and arrangement. Our DFT code then relaxed all but the semiconductor's middle in r²SCAN (PAW, 480 eV). A barrier joins r²SCAN's Fermi level to the bulk's HSE06 band edges through the electrostatic potential in that middle, with spin–orbit coupling in the valence edge. It and the interface energy are means of the cell's two interfaces. The interface energy is against the bulk semiconductor and the strained contact, whose strain energy is the learned potential's, at the chemical potentials given, and against the pure element for any added atoms. A relaxation has settled once its forces are under 0.12 eV/Å and the next step promises under 0.03 eV, or once they are under 0.35 eV/Å and two steps have gained under 0.03 eV.", "check_against_measurements": {"summary": "This method failed its comparison with measurements on such contacts. Against published barriers of 12 compound contacts on Si and Ge, half of them sputtered nitrides and most with one reading, it was 0.30 eV off (root mean square). The difference between two contacts was 0.36 eV off, which is worse than the 0.26 eV of predicting none, and had the right sign in only 7 of 18 pairs that differ by 0.2 eV or more. Three of the nitrides, including the worst miss, had an amorphous layer at the interface, which the calculation lacks, but it fails without them too. SiGe and interface energies are unchecked. So these values are this method's, and aren't known to be a real contact's.", "properties": {}}, "notes": ["every interface is clean and at 0 K; the search lets the outer 3 to 4 Å of each crystal mix, which for a reactive metal can take up most or all of the contact, as that may be only 11 Å thick", "the search is short and can miss the lowest arrangement, and the barriers have no image lowering or band bending", "the k-mesh is shifted to leave out the zone's centre, so states at a band's very edge aren't sampled; a negative barrier means that the Fermi level lies in the band, and its size is rough", "VASP supplied the band edges' small steps from the k-mesh to the true extrema, and the spin–orbit shift", "SiGe is an ordered crystal, which stands for the alloy with equal parts"], "caution": "Some of these results are doubtful; see the notes after them.", "electron_barrier_eV": 0.91, "hole_barrier_eV": 0.13, "hse06_band_gap_eV": 1.03, "interface_energy_J_per_m2": 0.63, "values_are": "means over the cells", "cells_without_a_result": 0, "barrier_standard_error_eV": 0.1, "barrier_standard_error_is": "from the 0.14 eV by which such a contact's cells usually scatter", "chemical_potentials_against_the_elements_eV": {"Si": 0.01, "Ge": 0.01, "Pt": -0.82, "Sn": -0.2}, "cells": [{"contact_face": "(010)", "contact_strains_percent": [-3.6, -4.2], "area_angstrom2": 76.9, "formula": "Ge44Pt12Si41Sn32", "electron_barrier_eV": 0.9, "hole_barrier_eV": 0.13, "interface_energy_J_per_m2": 0.56, "k_mesh": [4, 4, 1], "largest_force_eV_per_angstrom": 0.059, "relaxation_settled": true, "thickest_mixed_layer_angstrom": 0.6, "contact_atoms": 44, "contact_atoms_over_3.6_angstrom_from_the_semiconductors": 22, "structure_from_the_learned_potential": {"lattice_angstrom": [[3.921, 7.841, 0.0], [-7.841, 3.921, 0.0], [2.773, 2.67, 37.219]], "species": ["Sn", "Sn", "Sn", "Sn", "Sn", "Sn", "Sn", "Pt", "Pt", "Pt", "Pt", "Sn", "Ge", "Ge", "Ge", "Ge", "Ge", "Si", "Si", "Si", "Si", "Si", "Ge", "Ge", "Ge", "Ge", "Ge", "Si", "Si", "Si", "Si", "Si", "Ge", "Ge", "Ge", "Ge", "Ge", "Si", "Si", "Si", "Si", "Si", "Ge", "Ge", "Ge", "Ge", "Ge", "Si", "Si", "Si", "Si", "Si", "Ge", "Ge", "Ge", "Ge", "Ge", "Si", "Si", "Si", "Si", "Si", "Ge", "Ge", "Ge", "Ge", "Ge", "Si", "Si", "Si", "Si", "Si", "Ge", "Ge", "Ge", "Ge", "Ge", "Si", "Si", "Si", "Si", "Si", "Ge", "Ge", "Ge", "Ge", "Ge", "Si", "Si", "Si", "Si", "Si", "Ge", "Si", "Ge", "Ge", "Pt", "Ge", "Sn", "Pt", "Pt", "Pt", "Sn", "Sn", "Sn", "Sn", "Sn", "Sn", "Sn", "Sn", "Sn", "Sn", "Sn", "Sn", "Sn", "Sn", "Sn", "Pt", "Pt", "Pt", "Pt", "Sn", "Sn", "Sn", "Sn", "Sn", "Sn", "Sn", "Sn"], "cartesian_positions_angstrom": [[-4.458, 9.765, -13.804], [0.391, 6.13, -13.631], [-2.623, 5.543, -13.498], [-1.84, 2.134, -13.447], [-5.898, 4.078, -13.344], [-6.212, 7.084, -13.264], [-1.479, 8.844, -13.251], [-3.737, 7.684, -12.236], [-0.558, 4.117, -12.082], [-3.663, 3.559, -12.026], [0.667, 8.179, -11.907], [3.35, 7.864, -11.537], [-3.896, 5.717, -10.626], [0.025, 6.077, -10.544], [-3.94, 9.402, -10.436], [-0.054, 2.369, -10.374], [-3.886, 1.985, -10.181], [-1.965, 5.912, -9.134], [-5.852, 5.907, -9.141], [1.942, 5.82, -9.068], [-2.032, 9.757, -8.997], [-1.908, 2.021, -8.878], [-5.918, 3.948, -7.698], [-5.877, 7.809, -7.645], [1.997, 7.797, -7.637], [-1.974, 7.806, -7.628], [-1.95, 4.02, -7.6], [0.01, 7.83, -6.26], [-3.948, 3.939, -6.267], [-3.928, 7.837, -6.239], [0.012, -0.002, -6.24], [0.012, 3.926, -6.235], [-3.921, 1.96, -4.852], [-3.921, 5.881, -4.852], [-3.921, 9.802, -4.852], [0.0, 1.96, -4.852], [0.0, 5.881, -4.852], [1.96, 5.881, -3.465], [-1.96, 1.96, -3.465], [-1.96, 5.881, -3.465], [-1.96, 9.802, -3.465], [-5.881, 5.881, -3.465], [1.96, 7.841, -2.079], [-1.96, 3.921, -2.079], [-1.96, 7.841, -2.079], [-5.881, 3.921, -2.079], [1.96, 3.921, -2.079], [-3.921, 7.841, -0.693], [0.0, 0.0, -0.693], [0.0, 3.921, -0.693], [0.0, 7.841, -0.693], [-3.921, 3.921, -0.693], [-3.921, 9.802, 0.693], [0.0, 1.96, 0.693], [0.0, 5.881, 0.693], [-3.921, 1.96, 0.693], [-3.921, 5.881, 0.693], [-1.96, 5.881, 2.079], [-1.96, 9.802, 2.079], [-5.881, 5.881, 2.079], [1.96, 5.881, 2.079], [-1.96, 1.96, 2.079], [-1.96, 7.841, 3.465], [-5.881, 3.921, 3.465], [1.96, 3.921, 3.465], [1.96, 7.841, 3.465], [-1.96, 3.921, 3.465], [0.0, 3.921, 4.852], [0.0, 7.841, 4.852], [-3.921, 3.921, 4.852], [-3.921, 7.841, 4.852], [0.0, 0.0, 4.852], [-0.001, 5.886, 6.268], [-3.91, 1.952, 6.259], [-3.918, 5.868, 6.245], [-3.935, 9.801, 6.215], [0.001, 1.97, 6.24], [-1.996, 9.769, 7.602], [-5.881, 5.875, 7.63], [1.986, 5.928, 7.649], [-1.975, 5.825, 7.673], [-1.937, 1.986, 7.67], [-5.902, 3.875, 8.971], [1.947, 3.945, 8.981], [-2.041, 7.812, 8.999], [2.109, 7.887, 9.064], [-1.952, 3.898, 9.157], [0.014, 7.904, 10.208], [-4.029, 3.89, 10.459], [-4.003, 7.776, 10.472], [0.088, 3.793, 10.515], [-7.678, 4.037, 10.599], [0.143, 5.977, 11.564], [-4.683, 5.802, 11.683], [-0.25, 9.686, 11.774], [-3.93, 9.771, 11.892], [0.701, 2.028, 11.967], [-2.042, 6.559, 12.658], [-1.751, 1.348, 12.94], [1.868, 6.51, 13.286], [-2.059, 8.917, 13.438], [-3.6, 4.996, 13.698], [1.221, 4.039, 13.857], [-6.221, 5.059, 14.406], [-1.51, 3.749, 14.802], [-0.049, 7.524, 14.864], [-4.373, 2.679, 14.929], [-3.884, 10.427, 14.947], [-3.718, 7.301, 15.064], [2.656, 8.115, 17.54], [-3.267, 6.114, 17.815], [1.271, 5.219, 17.692], [-4.577, 3.397, 17.79], [-1.352, 3.479, 17.722], [-3.332, 9.359, 17.781], [-6.503, 6.007, 17.456], [-0.595, 7.92, 17.784], [-6.879, 3.788, 19.212], [-0.974, 5.706, 19.384], [-2.937, 1.793, 19.272], [-4.852, 7.743, 19.399], [-2.559, 4.019, 20.951], [-4.46, 10.014, 20.964], [0.72, 4.127, 20.868], [-1.274, 10.058, 20.887], [-5.198, 5.38, 20.636], [0.648, 7.398, 20.857], [-0.64, 1.468, 20.681], [-2.608, 7.316, 20.97]]}, "structure_relaxed_in_r2scan": {"lattice_angstrom": [[3.921, 7.841, 0.0], [-7.841, 3.921, 0.0], [2.807, 2.642, 37.205]], "species": ["Sn", "Sn", "Sn", "Sn", "Sn", "Sn", "Sn", "Pt", "Pt", "Pt", "Pt", "Sn", "Ge", "Ge", "Ge", "Ge", "Ge", "Si", "Si", "Si", "Si", "Si", "Ge", "Ge", "Ge", "Ge", "Ge", "Si", "Si", "Si", "Si", "Si", "Ge", "Ge", "Ge", "Ge", "Ge", "Si", "Si", "Si", "Si", "Si", "Ge", "Ge", "Ge", "Ge", "Ge", "Si", "Si", "Si", "Si", "Si", "Ge", "Ge", "Ge", "Ge", "Ge", "Si", "Si", "Si", "Si", "Si", "Ge", "Ge", "Ge", "Ge", "Ge", "Si", "Si", "Si", "Si", "Si", "Ge", "Ge", "Ge", "Ge", "Ge", "Si", "Si", "Si", "Si", "Si", "Ge", "Ge", "Ge", "Ge", "Ge", "Si", "Si", "Si", "Si", "Si", "Ge", "Si", "Ge", "Ge", "Pt", "Ge", "Sn", "Pt", "Pt", "Pt", "Sn", "Sn", "Sn", "Sn", "Sn", "Sn", "Sn", "Sn", "Sn", "Sn", "Sn", "Sn", "Sn", "Sn", "Sn", "Pt", "Pt", "Pt", "Pt", "Sn", "Sn", "Sn", "Sn", "Sn", "Sn", "Sn", "Sn"], "cartesian_positions_angstrom": [[-4.457, 9.793, -13.749], [0.386, 6.127, -13.658], [-2.614, 5.527, -13.435], [-1.917, 2.2, -13.402], [-5.942, 4.076, -13.308], [-6.194, 7.075, -13.228], [-1.478, 8.802, -13.274], [-3.736, 7.675, -12.2], [-0.517, 4.135, -12.058], [-3.728, 3.598, -11.971], [0.651, 8.126, -11.898], [3.354, 7.871, -11.515], [-3.891, 5.739, -10.566], [0.039, 6.069, -10.5], [-3.943, 9.412, -10.413], [-0.045, 2.377, -10.356], [-3.88, 1.942, -10.182], [-1.95, 5.914, -9.106], [-5.855, 5.913, -9.117], [1.941, 5.798, -9.038], [-2.012, 9.748, -9.005], [-1.914, 2.03, -8.871], [-5.914, 3.941, -7.7], [-5.876, 7.805, -7.614], [1.997, 7.798, -7.642], [-1.975, 7.812, -7.616], [-1.945, 4.02, -7.59], [0.014, 7.831, -6.259], [-3.948, 3.937, -6.266], [-3.925, 7.836, -6.227], [0.013, -0.003, -6.243], [0.011, 3.922, -6.222], [-3.921, 1.96, -4.852], [-3.921, 5.881, -4.852], [-3.921, 9.802, -4.852], [0.0, 1.96, -4.852], [0.0, 5.881, -4.852], [1.96, 5.881, -3.465], [-1.96, 1.96, -3.465], [-1.96, 5.881, -3.465], [-1.96, 9.802, -3.465], [-5.881, 5.881, -3.465], [1.96, 7.841, -2.079], [-1.96, 3.921, -2.079], [-1.96, 7.841, -2.079], [-5.881, 3.921, -2.079], [1.96, 3.921, -2.079], [-3.921, 7.841, -0.693], [0.0, 0.0, -0.693], [0.0, 3.921, -0.693], [0.0, 7.841, -0.693], [-3.921, 3.921, -0.693], [-3.921, 9.802, 0.693], [0.0, 1.96, 0.693], [0.0, 5.881, 0.693], [-3.921, 1.96, 0.693], [-3.921, 5.881, 0.693], [-1.96, 5.881, 2.079], [-1.96, 9.802, 2.079], [-5.881, 5.881, 2.079], [1.96, 5.881, 2.079], [-1.96, 1.96, 2.079], [-1.96, 7.841, 3.465], [-5.881, 3.921, 3.465], [1.96, 3.921, 3.465], [1.96, 7.841, 3.465], [-1.96, 3.921, 3.465], [0.0, 3.921, 4.852], [0.0, 7.841, 4.852], [-3.921, 3.921, 4.852], [-3.921, 7.841, 4.852], [0.0, 0.0, 4.852], [0.002, 5.885, 6.271], [-3.906, 1.951, 6.257], [-3.909, 5.87, 6.242], [-3.938, 9.8, 6.213], [-0.002, 1.97, 6.233], [-1.992, 9.766, 7.586], [-5.878, 5.88, 7.606], [1.988, 5.915, 7.651], [-1.968, 5.826, 7.676], [-1.932, 1.978, 7.667], [-5.896, 3.884, 8.935], [1.956, 3.927, 8.986], [-2.034, 7.817, 8.993], [2.126, 7.882, 9.067], [-1.937, 3.886, 9.156], [0.024, 7.915, 10.206], [-4.02, 3.883, 10.421], [-3.979, 7.777, 10.479], [0.097, 3.796, 10.524], [-7.65, 4.026, 10.57], [0.135, 5.979, 11.553], [-4.691, 5.786, 11.656], [-0.26, 9.71, 11.752], [-3.94, 9.792, 11.858], [0.699, 2.005, 11.98], [-2.087, 6.568, 12.561], [-1.769, 1.367, 12.927], [1.875, 6.522, 13.27], [-2.07, 8.946, 13.412], [-3.603, 5.009, 13.677], [1.29, 4.037, 13.826], [-6.235, 5.045, 14.446], [-1.487, 3.768, 14.781], [-0.074, 7.476, 14.831], [-4.412, 2.701, 14.924], [-3.897, 10.432, 14.943], [-3.706, 7.322, 15.026], [2.663, 8.146, 17.522], [-3.26, 6.127, 17.767], [1.256, 5.25, 17.699], [-4.575, 3.422, 17.758], [-1.371, 3.5, 17.698], [-3.328, 9.362, 17.78], [-6.511, 6.06, 17.472], [-0.612, 7.95, 17.732], [-6.88, 3.796, 19.193], [-0.974, 5.735, 19.37], [-2.949, 1.784, 19.242], [-4.875, 7.744, 19.362], [-2.545, 4.023, 20.926], [-4.43, 9.995, 20.948], [0.717, 4.15, 20.896], [-1.272, 10.057, 20.836], [-5.226, 5.391, 20.65], [0.613, 7.418, 20.885], [-0.667, 1.462, 20.663], [-2.644, 7.295, 20.956]]}}, {"contact_face": "(110)", "contact_strains_percent": [-3.6, -6.0], "area_angstrom2": 76.9, "formula": "Ge45Pt11Si45Sn37", "electron_barrier_eV": 0.91, "hole_barrier_eV": 0.13, "interface_energy_J_per_m2": 0.7, "k_mesh": [4, 4, 1], "largest_force_eV_per_angstrom": 0.083, "relaxation_settled": true, "thickest_mixed_layer_angstrom": 0.9, "contact_atoms": 48, "contact_atoms_over_3.6_angstrom_from_the_semiconductors": 33, "structure_from_the_learned_potential": {"lattice_angstrom": [[3.921, 7.841, 0.0], [-7.841, 3.921, 0.0], [2.754, 0.763, 39.996]], "species": ["Pt", "Pt", "Sn", "Sn", "Sn", "Sn", "Sn", "Sn", "Sn", "Pt", "Pt", "Sn", "Sn", "Sn", "Si", "Si", "Si", "Si", "Si", "Ge", "Ge", "Ge", "Ge", "Ge", "Si", "Si", "Si", "Si", "Si", "Ge", "Ge", "Ge", "Ge", "Ge", "Si", "Si", "Si", "Si", "Si", "Ge", "Ge", "Ge", "Ge", "Ge", "Si", "Si", "Si", "Si", "Si", "Ge", "Ge", "Ge", "Ge", "Ge", "Si", "Si", "Si", "Si", "Si", "Ge", "Ge", "Ge", "Ge", "Ge", "Si", "Si", "Si", "Si", "Si", "Ge", "Ge", "Ge", "Ge", "Ge", "Si", "Si", "Si", "Si", "Si", "Ge", "Ge", "Ge", "Ge", "Ge", "Si", "Si", "Si", "Si", "Si", "Ge", "Ge", "Ge", "Ge", "Ge", "Si", "Si", "Si", "Si", "Si", "Ge", "Ge", "Ge", "Ge", "Pt", "Ge", "Sn", "Sn", "Sn", "Sn", "Pt", "Pt", "Sn", "Sn", "Sn", "Sn", "Sn", "Sn", "Sn", "Pt", "Pt", "Sn", "Sn", "Sn", "Sn", "Sn", "Sn", "Sn", "Sn", "Pt", "Pt", "Sn", "Sn", "Sn", "Sn", "Sn", "Sn", "Sn", "Sn"], "cartesian_positions_angstrom": [[-4.608, 6.558, -17.164], [1.377, 8.69, -17.151], [0.849, 3.705, -16.655], [-1.028, 9.314, -16.032], [-2.536, 3.292, -15.796], [-4.034, 8.786, -15.619], [-0.523, 1.039, -15.236], [-4.415, 5.639, -14.65], [-1.477, 6.071, -14.486], [-0.35, 3.624, -14.222], [-1.934, 8.516, -13.529], [1.992, 4.436, -13.318], [2.047, 7.372, -13.193], [-5.468, 3.34, -13.129], [-0.223, 7.975, -11.962], [-0.9, 3.86, -11.914], [-3.614, 7.967, -11.901], [-7.65, 3.879, -11.69], [-3.353, 3.889, -11.58], [-0.169, 5.891, -10.598], [-0.074, 2.012, -10.479], [-3.85, 5.972, -10.47], [-3.872, 9.777, -10.323], [0.068, 9.754, -10.308], [1.864, 5.862, -9.152], [-5.887, 5.958, -9.145], [-1.96, 5.932, -8.996], [-1.922, 9.813, -8.954], [-1.916, 1.883, -8.941], [1.936, 3.946, -7.684], [-5.873, 3.994, -7.675], [-1.96, 3.921, -7.638], [1.958, 7.753, -7.622], [-1.947, 7.856, -7.574], [0.014, 7.835, -6.219], [-3.925, 3.933, -6.254], [-3.949, 7.849, -6.252], [0.015, -0.007, -6.255], [-0.001, 3.922, -6.252], [-3.921, 1.96, -4.852], [-3.921, 5.881, -4.852], [-3.921, 9.802, -4.852], [0.0, 1.96, -4.852], [0.0, 5.881, -4.852], [1.96, 5.881, -3.465], [-1.96, 1.96, -3.465], [-1.96, 5.881, -3.465], [-1.96, 9.802, -3.465], [-5.881, 5.881, -3.465], [1.96, 7.841, -2.079], [-1.96, 3.921, -2.079], [-1.96, 7.841, -2.079], [-5.881, 3.921, -2.079], [1.96, 3.921, -2.079], [-3.921, 7.841, -0.693], [0.0, 0.0, -0.693], [0.0, 3.921, -0.693], [0.0, 7.841, -0.693], [-3.921, 3.921, -0.693], [-3.921, 9.802, 0.693], [0.0, 1.96, 0.693], [0.0, 5.881, 0.693], [-3.921, 1.96, 0.693], [-3.921, 5.881, 0.693], [-1.96, 5.881, 2.079], [-1.96, 9.802, 2.079], [-5.881, 5.881, 2.079], [1.96, 5.881, 2.079], [-1.96, 1.96, 2.079], [-1.96, 7.841, 3.465], [-5.881, 3.921, 3.465], [1.96, 3.921, 3.465], [1.96, 7.841, 3.465], [-1.96, 3.921, 3.465], [0.0, 3.921, 4.852], [0.0, 7.841, 4.852], [-3.921, 3.921, 4.852], [-3.921, 7.841, 4.852], [0.0, 0.0, 4.852], [-0.005, 5.877, 6.248], [-3.879, 1.951, 6.225], [-3.933, 5.896, 6.249], [-3.956, 9.802, 6.25], [0.003, 1.954, 6.258], [-1.938, 9.811, 7.547], [-1.97, 5.857, 7.631], [-5.886, 5.983, 7.669], [-1.948, 1.853, 7.674], [1.924, 5.889, 7.692], [-5.841, 3.942, 8.892], [-1.926, 7.876, 8.938], [-1.95, 3.839, 8.97], [1.89, 3.999, 9.179], [1.891, 7.772, 9.19], [-3.924, 3.798, 10.315], [-3.798, 11.68, 10.346], [-3.83, 7.953, 10.382], [-0.175, 4.068, 10.584], [-0.18, 7.745, 10.618], [-3.41, 5.848, 11.42], [0.043, 1.894, 11.644], [-3.052, 9.842, 11.784], [-0.457, 9.846, 11.917], [-0.895, 5.865, 11.967], [1.376, 5.928, 12.895], [-5.572, 5.986, 13.085], [2.295, 8.592, 13.364], [-2.672, 7.164, 13.954], [-1.723, 4.354, 14.154], [-3.454, 2.32, 14.272], [-5.231, 8.242, 14.437], [-3.757, 10.511, 14.41], [-5.093, 4.129, 15.321], [0.774, 6.077, 15.623], [0.675, 2.866, 15.762], [-1.098, 8.718, 15.902], [-2.311, 2.402, 16.749], [-4.231, 8.28, 16.921], [-0.871, 4.663, 17.269], [-2.797, 10.563, 17.136], [-3.404, 5.551, 17.36], [2.516, 7.603, 17.494], [-0.577, 7.151, 18.46], [-6.433, 5.184, 18.335], [1.365, 4.539, 18.85], [-4.519, 2.566, 18.858], [-1.75, 4.112, 19.82], [-3.618, 10.008, 19.807], [-4.278, 5.006, 20.087], [1.67, 7.012, 20.098], [-2.853, 7.28, 20.333], [-0.831, 1.466, 20.341], [0.009, 8.827, 21.487], [-5.88, 6.892, 21.318], [-0.054, 5.633, 21.736], [-5.922, 3.628, 21.96], [-3.273, 4.952, 22.902], [2.664, 7.175, 22.779]]}, "structure_relaxed_in_r2scan": {"lattice_angstrom": [[3.921, 7.841, 0.0], [-7.841, 3.921, 0.0], [2.81, 0.851, 40.017]], "species": ["Pt", "Pt", "Sn", "Sn", "Sn", "Sn", "Sn", "Sn", "Sn", "Pt", "Pt", "Sn", "Sn", "Sn", "Si", "Si", "Si", "Si", "Si", "Ge", "Ge", "Ge", "Ge", "Ge", "Si", "Si", "Si", "Si", "Si", "Ge", "Ge", "Ge", "Ge", "Ge", "Si", "Si", "Si", "Si", "Si", "Ge", "Ge", "Ge", "Ge", "Ge", "Si", "Si", "Si", "Si", "Si", "Ge", "Ge", "Ge", "Ge", "Ge", "Si", "Si", "Si", "Si", "Si", "Ge", "Ge", "Ge", "Ge", "Ge", "Si", "Si", "Si", "Si", "Si", "Ge", "Ge", "Ge", "Ge", "Ge", "Si", "Si", "Si", "Si", "Si", "Ge", "Ge", "Ge", "Ge", "Ge", "Si", "Si", "Si", "Si", "Si", "Ge", "Ge", "Ge", "Ge", "Ge", "Si", "Si", "Si", "Si", "Si", "Ge", "Ge", "Ge", "Ge", "Pt", "Ge", "Sn", "Sn", "Sn", "Sn", "Pt", "Pt", "Sn", "Sn", "Sn", "Sn", "Sn", "Sn", "Sn", "Pt", "Pt", "Sn", "Sn", "Sn", "Sn", "Sn", "Sn", "Sn", "Sn", "Pt", "Pt", "Sn", "Sn", "Sn", "Sn", "Sn", "Sn", "Sn", "Sn"], "cartesian_positions_angstrom": [[-4.64, 6.526, -17.195], [1.292, 8.658, -17.118], [0.826, 3.681, -16.66], [-1.071, 9.363, -15.933], [-2.552, 3.26, -15.742], [-4.055, 8.807, -15.716], [-0.584, 1.013, -15.217], [-4.421, 5.645, -14.67], [-1.469, 6.069, -14.476], [-0.352, 3.607, -14.194], [-1.934, 8.481, -13.451], [2.016, 4.479, -13.34], [2.055, 7.395, -13.125], [-5.449, 3.343, -13.113], [-0.21, 7.956, -11.918], [-0.896, 3.858, -11.885], [-3.65, 7.963, -11.854], [-7.629, 3.892, -11.655], [-3.344, 3.89, -11.571], [-0.152, 5.871, -10.58], [-0.063, 2.022, -10.458], [-3.86, 5.966, -10.456], [-3.865, 9.781, -10.297], [0.066, 9.757, -10.299], [1.875, 5.862, -9.123], [-5.885, 5.954, -9.117], [-1.963, 5.932, -8.989], [-1.914, 9.812, -8.939], [-1.916, 1.882, -8.933], [1.947, 3.942, -7.667], [-5.871, 3.99, -7.663], [-1.959, 3.922, -7.64], [1.964, 7.759, -7.614], [-1.936, 7.854, -7.571], [0.018, 7.835, -6.214], [-3.92, 3.933, -6.25], [-3.934, 7.85, -6.247], [0.017, -0.01, -6.248], [-0.0, 3.922, -6.249], [-3.921, 1.96, -4.852], [-3.921, 5.881, -4.852], [-3.921, 9.802, -4.852], [0.0, 1.96, -4.852], [0.0, 5.881, -4.852], [1.96, 5.881, -3.465], [-1.96, 1.96, -3.465], [-1.96, 5.881, -3.465], [-1.96, 9.802, -3.465], [-5.881, 5.881, -3.465], [1.96, 7.841, -2.079], [-1.96, 3.921, -2.079], [-1.96, 7.841, -2.079], [-5.881, 3.921, -2.079], [1.96, 3.921, -2.079], [-3.921, 7.841, -0.693], [0.0, 0.0, -0.693], [0.0, 3.921, -0.693], [0.0, 7.841, -0.693], [-3.921, 3.921, -0.693], [-3.921, 9.802, 0.693], [0.0, 1.96, 0.693], [0.0, 5.881, 0.693], [-3.921, 1.96, 0.693], [-3.921, 5.881, 0.693], [-1.96, 5.881, 2.079], [-1.96, 9.802, 2.079], [-5.881, 5.881, 2.079], [1.96, 5.881, 2.079], [-1.96, 1.96, 2.079], [-1.96, 7.841, 3.465], [-5.881, 3.921, 3.465], [1.96, 3.921, 3.465], [1.96, 7.841, 3.465], [-1.96, 3.921, 3.465], [0.0, 3.921, 4.852], [0.0, 7.841, 4.852], [-3.921, 3.921, 4.852], [-3.921, 7.841, 4.852], [0.0, 0.0, 4.852], [-0.002, 5.877, 6.246], [-3.884, 1.948, 6.219], [-3.929, 5.899, 6.243], [-3.948, 9.802, 6.246], [0.007, 1.951, 6.257], [-1.934, 9.806, 7.548], [-1.971, 5.858, 7.623], [-5.875, 5.969, 7.659], [-1.951, 1.856, 7.656], [1.933, 5.883, 7.673], [-5.829, 3.938, 8.889], [-1.935, 7.868, 8.948], [-1.953, 3.838, 8.957], [1.891, 3.997, 9.16], [1.887, 7.765, 9.171], [-3.918, 3.784, 10.321], [-3.802, 11.704, 10.306], [-3.855, 7.958, 10.395], [-0.16, 4.062, 10.534], [-0.165, 7.739, 10.59], [-3.364, 5.842, 11.41], [0.052, 1.907, 11.627], [-3.059, 9.867, 11.742], [-0.476, 9.814, 11.913], [-0.852, 5.848, 11.956], [1.414, 5.883, 12.845], [-5.559, 5.98, 13.053], [2.312, 8.597, 13.346], [-2.689, 7.132, 13.906], [-1.686, 4.299, 14.195], [-3.489, 2.278, 14.274], [-5.219, 8.256, 14.392], [-3.7, 10.519, 14.371], [-5.076, 4.125, 15.321], [0.766, 6.105, 15.601], [0.69, 2.87, 15.75], [-1.141, 8.697, 15.908], [-2.312, 2.395, 16.757], [-4.234, 8.285, 16.886], [-0.893, 4.679, 17.22], [-2.806, 10.563, 17.152], [-3.431, 5.566, 17.388], [2.514, 7.591, 17.454], [-0.574, 7.151, 18.459], [-6.449, 5.192, 18.375], [1.346, 4.56, 18.823], [-4.517, 2.594, 18.836], [-1.739, 4.152, 19.83], [-3.644, 10.017, 19.796], [-4.279, 5.015, 20.137], [1.656, 7.011, 20.078], [-2.84, 7.304, 20.328], [-0.855, 1.476, 20.379], [0.01, 8.849, 21.44], [-5.882, 6.913, 21.355], [-0.049, 5.649, 21.752], [-5.978, 3.671, 21.911], [-3.323, 5.034, 22.927], [2.635, 7.21, 22.8]]}}], "notes_on_the_results": {"notes": ["the chemical potentials given are in the middle of the range that the two crystals allow; the search could add or remove atoms at those, as if from a reservoir, and the interface energy includes what that gained; had the two crystals been their only source, with pure elements left over, the same cells would give about 0.9 J/m², or less if those elements reacted in turn", "at hole barriers under 0.13 eV the Fermi level is inside r²SCAN's own valence band, whose holes may hold the barrier up"]}, "run_times": ["structure search with the learned potential PET-MAD, 2 runs (129 to 138 atoms): 626 to 907 s each on 16 vCPUs (AMD EPYC).", "r²SCAN relaxation in our DFT code, 2 runs (129 to 138 atoms): 109 to 116 s each on 16 vCPUs (AMD EPYC).", "r²SCAN single point in our DFT code (129 atoms): 1,324 s on 16 vCPUs (Intel Xeon).", "r²SCAN single point in our DFT code (138 atoms): 190 s on 16 vCPUs (AMD EPYC)."]}